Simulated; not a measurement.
{"formula": "Cu2MgSiS4", "space_group": "Pmn2_1", "property": "point defect", "of": {"defect": "Al on Si's site"}, "method": {"name": "r²SCAN supercell at one k-point, searched from several starting structures in PBEsol, corrected for its size, and set against HSE06's band edges", "program": "VASP 6.6.1, with our DFT code for the band edges and the permittivity, and pydefect 0.10.1 for the correction", "known_error": "Twenty-four acceptors' levels were 0.26 eV from measured ones on average, and mostly too deep; formation energies were 0.5 eV off for Schottky and Frenkel pairs, nearly all in halides, and a like calculation of neutral oxygen vacancies was 0.8 eV off."}, "notes": ["Charges from +1 to −1 were calculated, in a supercell of 64 atoms whose images lie 11.7 Å apart. There, at one mean-value k-point, away from Γ, VASP relaxed six defect structures with PBEsol, and then, with r²SCAN, the best at each charge that the defect held. A relaxation stops, often at its first step in the second functional, once it is predicted to gain under 4 meV more in the first or 8 meV in the second, and that gain is counted. One that runs out of steps may have up to 50 meV left. The size correction (after Kumagai and Oba) uses a static permittivity of 7.8 to 8.3 by axis.", "The remaining notes are on the crystal's structure and ground state.", "r²SCAN puts Cu's and Ag's filled d levels too high, so such a compound's gap is typically 0.6 to 1.1 eV too narrow, and can close."], "caution": "Some of these results are doubtful; see the notes after them.", "structure": {"cell": {"a": 7.543, "b": 6.406, "c": 6.17}, "sites": [["Cu", "4b", 0.2479, 0.1766, 0], ["Mg", "2a", 0, 0.3439, 0.4897], ["Si", "2a", 0, 0.678, 0.9919], ["S", "2a", 0, 0.3587, 0.889], ["S", "2a", 0, 0.6953, 0.3389], ["S", "4b", 0.2284, 0.8379, 0.8691]], "relaxed_in": "r²SCAN", "starting_structure": "a measured one from the Crystallography Open Database"}, "values": {"host_band_gap_eV": 3.06, "stable_charges": [0, -1], "transition_levels": [{"charges": "0/-1", "above_valence_band_eV": 0.21, "below_conduction_band_eV": 2.85, "kind": "shallow acceptor"}], "formation_energy_with_fermi_level_at_valence_band_top_eV": {"0": 1.26, "-1": 1.47}, "formation_energy_with_fermi_level_in_mid_gap_eV": -0.06, "growth_for_these_energies": {"favours_the_defect": "most", "chemical_potentials_from_elements_at_0_K_eV": {"Al": -2.18, "Si": -0.88}, "in_equilibrium_with": ["solid Cu₃SiS₄ from Alexandria", "solid MgS from the Materials Project", "solid CuAlS₂ from the Materials Project"]}}, "ground_state": {"method": "r²SCAN", "program": "our DFT code", "energy_above_hull_meV_per_atom": 2, "magnetic_order": "none"}, "notes_on_the_results": {"notes": ["Aligned by the mean electrostatic potential, HSE06's valence-band top lies 0.77 eV below r²SCAN's, and its conduction-band bottom 0.07 eV above r²SCAN's, whose gap is 2.22 eV with the supercell's settings. Unless it is said below, a deep level stays put while those edges move, so its depth changes by that edge's shift.", "The level (0/−1) is shallow: no deeper state of its hole was found by a search that began in PBEsol, and a hydrogen-like model with a calculated band mass of 0.98 free-electron masses binds it by roughly 0.21 eV.", "At a charge of −1, it has 4 S at 2.23 Å, where Si had 4 S at 2.14 Å.", "These energies put the crystal 2 meV per atom above its competing phases of other formulas, which is within the functional's error, so it is taken as level with them, which narrows the chemical potentials' range or fixes them.", "With the Fermi level less than 1.59 eV below the conduction-band bottom its energy is below zero, so it would form until it had pushed the Fermi level back.", "Only the nearest neighbours are listed, so longer bonds may be left out. HSE06 often makes so wide a gap too narrow, by a few tenths of an eV or, in the widest, by over 2 eV, so levels may lie further from one edge or both than is given, and one just inside the true gap may be missed. The edges' error also passes into the formation energies of charged states, and of those with a shallow or localised carrier."]}, "run_times": {"this_property": ["Our DFT code, r²SCAN single point (16 atoms, 36 k-points): 9 s on 4 vCPUs (AMD EPYC).", "Our DFT code, HSE06 single point with band energies (16 atoms, 36 k-points, bands at 3 k-points): 84 s on 16 vCPUs (AMD EPYC).", "Our DFT code, r²SCAN single point with band energies (16 atoms, 64 k-points, bands at 4 k-points): 11 s on 4 vCPUs (AMD EPYC).", "Our DFT code, r²SCAN DFPT Γ-point phonons, permittivity and Born charges with their ground state (16 atoms, 54 k-points, further k-points of its own for the field's response): 63 s on 16 vCPUs (AMD EPYC).", "pydefect, finite-size charge corrections, 6 runs: 2 to 3 s each on 4 vCPUs (AMD EPYC), summing to 13 s.", "Its runs, timed or not, include those on the perfect crystal, and any on an element, but not those behind its hull of competing phases."]}}